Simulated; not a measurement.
{"title": "SiCl₂(g) + CH₃* → CH₂(SiHCl₂)*, at a surface Si atom on otherwise H-covered 3C-SiC(001)-2×1", "sort": "insertion in a surface bond", "process": "epitaxy on 3C-SiC from the vapour, or its doping, pretreatment or contamination", "equation": "SiCl₂(g) + CH₃* → CH₂(SiHCl₂)*", "surface": "H-covered 3C-SiC(001)-2×1: rows of dimers, eight to a cell, on the face that ends in Si. Each dangling bond bears H, except at the reacting site. The site is the two atoms of one dimer (Si and Si), of which the first bears CH₃ and the second H. The step takes place at the first of those two atoms. In the equation, * marks a group on the surface.", "molecules": ["dichlorosilylene"], "series": [{"series": "insertion in a surface bond, as the reaction changes (crystal: 3C-SiC; face: (001)-2×1; cover of the other sites: H; other atom's group: H; at a surface Si atom)", "what_changes": "the reaction", "here": "SiCl₂(g) + CH₃* → CH₂(SiHCl₂)*"}], "method": {"slab": "The slab has 7 atomic layers, and was built at the bulk's r²SCAN+rVV10 lattice constants. Its lowest two layers are held, as is the underside's ending of H on dimers. The top's reconstruction and cover were chosen, and weren't tested against others. For this record DFT relaxed all but the 48 held atoms of the slab's 147 (Si₆₄C₄₉H₃₄), in a periodic cell of 12.31 by 12.31 Å at 90° (1.52 nm²) that is 25 Å high.", "dft": "Plane-wave PAW DFT in our DFT code, with a cutoff of 510 eV (around which the plane waves fade out), a 2×2 mesh of k-points shifted from Γ by 0.5 and 0.5 of a step, Gaussian smearing of 0.02 eV and a dipole correction. Each gas is one molecule in a box, at the same cutoff. Structures were converged on r²SCAN+rVV10's own forces, to 0.03 eV/Å unless a doubt says otherwise, by our optimiser, in which a learned potential only chooses the next point. Each energy is then a single point with a search for lower electronic states, magnetic ones included. The values in HSE06-D3(BJ), rev-vdW-DF2, RPBE and ωB97M-V are such single points on r²SCAN+rVV10's structures, and not those methods' own minima or saddles. RPBE has no dispersion term, so can put a state that dispersion binds, as it does a large adsorbed molecule, far too high.", "search": "Paths were searched with the potential PET-MAD (PET-MAD-S 1.6, learned from r²SCAN without spin), with D3(BJ) added. From 3 choices of reacting atoms it relaxed 112 poses with the bonds half made, tried to climb from 17 of them to saddles, and drove the bonds from 10 other starts, and found 13 paths, repeats included. 3 of the lowest paths were then tried in DFT. The record gives one that runs downhill from the gas if there is one, and otherwise the lowest, preferring those without side reactions. Each saddle has a negative curvature in DFT, and was followed down on both sides. A lower path, or another reaction altogether, may exist. Any barrier between the gas and the path's start wasn't searched for in DFT.", "zero_point_terms": "They are harmonic, from the vibrations of 8 atoms at and around the reacting bonds, with all the others held. Each is for r²SCAN+rVV10's own states, and needn't suit a method whose value is between others.", "warnings": "The optimiser's points go through the program's interface for dynamics, which can warn of a trajectory's energy whenever the search jumps to an unrelated structure. A real change of electronic state at a given structure shows against its single point, and is then listed as a doubt."}, "known_errors": ["This sort of step hasn't been checked against measurements. Where 17 of our saddles' energies from the gas were set against experiments, mostly for small molecules on silicon and metals, r²SCAN+rVV10 was off by 0.38 eV on average (70% of their mean size), and too low in 16. On the same structures the error was 0.30 eV (55%) in rev-vdW-DF2, 0.28 eV (51%) in RPBE.", "In 94 random steps of this kind, a second search with two to four times the tries found a path more than 0.1 eV lower, or one with no barrier, in 6, where barriers averaged 1.0 eV. Six slower ones hadn't ended, and neither search can find a mechanism that wasn't among its routes.", "On our structures, mostly of non-metals, VASP's single points repeated 133 of r²SCAN+rVV10's barriers to 0.008 eV on average (1% of their mean size), and 159 reaction energies to 0.012 eV (1%). A finer k-mesh moved such values by under 0.01 eV on average (under 1%), and by 0.17 eV at most.", "Energies are electronic ones, extrapolated to no smearing, with no zero-point, thermal or entropy terms and no spin–orbit coupling. They hold for this slab and coverage, and the slab's size wasn't varied for this case."], "reacting_bonds": {"site_and_mechanism": "the Si atom enters the C–H bond", "bonds_to_form": ["Si148–C144", "Si148–H145"], "bonds_to_break": ["C144–H145"]}, "outcome": "One saddle was found on the path.", "values": [{"quantity": "barrier", "definition": "The energy of the saddle less that of the adsorbed complex. The path itself starts 0.23 eV above the latter, and no barrier between those two was calculated.", "eV": {"r²SCAN+rVV10": 1.82, "HSE06-D3(BJ)": 2.09, "rev-vdW-DF2": 1.88, "RPBE": 1.83, "ωB97M-V": 2.23}, "agreement": "The slab's 4 methods with dispersion span 0.41 eV, or 23% of r²SCAN+rVV10's value.", "zero_point_term_to_add_eV": {"r²SCAN+rVV10": -0.11}}, {"quantity": "saddle's energy from the gas", "definition": "The energy of the saddle less that of the reactants apart. It's negative where the saddle lies below the gas's level.", "eV": {"r²SCAN+rVV10": 1.37, "HSE06-D3(BJ)": 1.43, "rev-vdW-DF2": 1.5, "RPBE": 2.08, "ωB97M-V": 1.8}, "agreement": "The slab's 4 methods with dispersion agree on the sign, and span 0.43 eV, or 31% of r²SCAN+rVV10's value. RPBE, without dispersion, has the same sign as r²SCAN+rVV10.", "zero_point_term_to_add_eV": {"r²SCAN+rVV10": -0.08}}, {"quantity": "reverse barrier", "definition": "The energy of the saddle less that of the path's end.", "eV": {"r²SCAN+rVV10": 3.31, "HSE06-D3(BJ)": 3.43, "rev-vdW-DF2": 3.08, "RPBE": 3.06, "ωB97M-V": 3.59}, "agreement": "The slab's 4 methods with dispersion span 0.51 eV, or 15% of r²SCAN+rVV10's value.", "zero_point_term_to_add_eV": {"r²SCAN+rVV10": -0.09}}, {"quantity": "largest rise", "definition": "Each method's own largest rise from one state to a later one, between the reactants and the products, among the states that it calculated. In r²SCAN+rVV10 it's from the adsorbed complex to the saddle.", "eV": {"r²SCAN+rVV10": 1.82, "HSE06-D3(BJ)": 2.09, "rev-vdW-DF2": 1.88, "RPBE": 2.08, "ωB97M-V": 2.23}, "agreement": "The slab's 4 methods with dispersion span 0.41 eV, or 23% of r²SCAN+rVV10's value.", "zero_point_term_to_add_eV": {"r²SCAN+rVV10": -0.11}}, {"quantity": "adsorption energy", "definition": "The energy of the adsorbed complex less that of the reactants apart. It's negative where the gas binds, before it reacts. Only places near the reacting sites were searched.", "eV": {"r²SCAN+rVV10": -0.44, "HSE06-D3(BJ)": -0.65, "rev-vdW-DF2": -0.38, "RPBE": 0.25, "ωB97M-V": -0.43}, "agreement": "The slab's 4 methods with dispersion agree on the sign, and span 0.27 eV, or 61% of r²SCAN+rVV10's value. RPBE, without dispersion, has the opposite sign to r²SCAN+rVV10.", "zero_point_term_to_add_eV": {"r²SCAN+rVV10": 0.03}}, {"quantity": "reaction energy", "definition": "The energy of the path's end less that of the reactants apart. It's negative where the step releases energy. The product is the minimum in which this path ends, and may not be the lowest.", "eV": {"r²SCAN+rVV10": -1.93, "HSE06-D3(BJ)": -2.0, "rev-vdW-DF2": -1.57, "RPBE": -0.98, "ωB97M-V": -1.79}, "agreement": "The slab's 4 methods with dispersion agree on the sign, and span 0.43 eV, or 22% of r²SCAN+rVV10's value. RPBE, without dispersion, has the same sign as r²SCAN+rVV10.", "zero_point_term_to_add_eV": {"r²SCAN+rVV10": 0.01}}], "rate_constants": {"about": "log₁₀ of rates in s⁻¹ over one saddle at one site, by harmonic transition-state theory. Each takes its method's energies, and r²SCAN+rVV10's quantum vibrations of the atoms that the zero-point terms cover, with those under 50 cm⁻¹ raised to that. The spread is that of the methods with dispersion. It isn't the whole error, since tunnelling, other paths, anharmonic motion and the other atoms' entropy are left out. None is given where a barrier is too low for the theory, or from a molecule that the method binds by under 3kT. They haven't been checked against measurements, and aren't rates of growth or etching.", "tables": [{"of": "From the gas over the saddle. It's for a free site and an ideal gas at 1 Torr, and holds while adsorbed molecules mostly desorb again. None is given where they would mostly fill the site.", "rates": [{"celsius": 1100, "log10_per_second": {"r²SCAN+rVV10": -3.3, "HSE06-D3(BJ)": -3.5, "rev-vdW-DF2": -3.8, "RPBE": -5.9, "ωB97M-V": -4.9}, "spread_in_decades": 1.6}, {"celsius": 1350, "log10_per_second": {"r²SCAN+rVV10": -2.4, "HSE06-D3(BJ)": -2.6, "rev-vdW-DF2": -2.8, "RPBE": -4.6, "ωB97M-V": -3.7}, "spread_in_decades": 1.3}, {"celsius": 1600, "log10_per_second": {"r²SCAN+rVV10": -1.7, "HSE06-D3(BJ)": -1.9, "rev-vdW-DF2": -2.1, "RPBE": -3.6, "ωB97M-V": -2.9}, "spread_in_decades": 1.2}]}, {"of": "From the adsorbed complex over the saddle. The molecule can desorb instead, so this doesn't rank gases by how readily they react.", "rates": [{"celsius": 1100, "log10_per_second": {"r²SCAN+rVV10": 6.2, "HSE06-D3(BJ)": 5.2, "rev-vdW-DF2": null, "RPBE": null, "ωB97M-V": 4.7}}, {"celsius": 1350, "log10_per_second": {"r²SCAN+rVV10": null, "HSE06-D3(BJ)": 6.4, "rev-vdW-DF2": null, "RPBE": null, "ωB97M-V": null}}, {"celsius": 1600, "log10_per_second": {"r²SCAN+rVV10": null, "HSE06-D3(BJ)": 7.2, "rev-vdW-DF2": null, "RPBE": null, "ωB97M-V": null}}]}, {"of": "Backwards from the path's end over the saddle.", "rates": [{"celsius": 1100, "log10_per_second": {"r²SCAN+rVV10": 1.9, "HSE06-D3(BJ)": 1.4, "rev-vdW-DF2": 2.7, "RPBE": 2.8, "ωB97M-V": 0.8}, "spread_in_decades": 1.9}, {"celsius": 1350, "log10_per_second": {"r²SCAN+rVV10": 3.7, "HSE06-D3(BJ)": 3.3, "rev-vdW-DF2": 4.5, "RPBE": 4.5, "ωB97M-V": 2.8}, "spread_in_decades": 1.7}, {"celsius": 1600, "log10_per_second": {"r²SCAN+rVV10": 5.1, "HSE06-D3(BJ)": 4.8, "rev-vdW-DF2": 5.7, "RPBE": 5.8, "ωB97M-V": 4.3}, "spread_in_decades": 1.4}]}]}, "states": {"about": "All of these are r²SCAN+rVV10's, unless a key names another method. An atom's number is its place in the cell, and a bonded neighbour is any atom within about 1.3 times the sum of the covalent radii, which at a saddle can be a mere contact. Energies count from the surface before the step, with any arriving gas far away. An imaginary wavenumber is from DFT's curvature along a direction that the optimiser's model gave, so its size is a lower limit. Stiff vibrations are the harmonic ones above 1300 cm⁻¹, of the atoms around the reacting bonds alone. Bader's charges are left out where their basins were doubtful, and on a slab with covalent bonds between like atoms, where their signs can mislead. Löwdin's are on another scale, and are too positive by the electrons that their orbitals miss, as their mean shows. A slab's gap and edges are those of the whole thin slab at its k-points, surface states and underside included, so they aren't the material's own. Those points omit Γ, so they can overstate even the slab's gap, and serve only to compare states. Where a molecule has no bound empty level, its LUMO is a state of its box. The dipole is the whole cell's, and is positive where its positive end is on top.", "in_order": [{"state": "the surface before the step", "is": "a minimum", "lengths_Å": {"C144–H145": 1.09}, "stiff_vibrations_per_cm": [1443, 1458, 3034, 3109, 3126], "bonded_neighbours_Å": {"C144": "H147 1.09, H145 1.09, H146 1.09, Si11 1.88", "H145": "C144 1.09"}, "loewdin_charges_e": {"C144": -0.75, "H145": 0.21, "mean of all atoms": 0.04}, "gap_eV": {"r²SCAN+rVV10": 2.49, "HSE06-D3(BJ)": 3.04}, "band_edges_from_the_vacuum_eV": {"r²SCAN+rVV10": {"highest_filled": -5.4, "lowest_empty": -2.91}, "HSE06-D3(BJ)": {"highest_filled": -5.73, "lowest_empty": -2.69}}, "dipole_e_Å": 0.22}, {"state": "the arriving gas", "is": "a molecule of SiCl₂", "bonded_neighbours_Å": {"Si148": "Cl149 2.08, Cl150 2.08"}, "loewdin_charges_e": {"Si148": 0.6, "mean of all atoms": 0.06}, "homo_lumo_gap_eV": {"r²SCAN+rVV10": 3.3, "HSE06-D3(BJ)": 4.12}}, {"state": "the adsorbed complex", "is": "a minimum off the path, the lowest that was found with the gas whole, which may lie at another site", "energy_eV": -0.44, "lengths_Å": {"Si148–H141": 2.13, "Si148–Si15": 3.08}, "stiff_vibrations_per_cm": [1441, 1450, 3036, 3112, 3127], "bonded_neighbours_Å": {"Si15": "H141 1.52, C31 1.87, C27 1.87, Si16 2.38", "H141": "Si15 1.52", "Si148": "Cl150 2.10, Cl149 2.10"}, "loewdin_charges_e": {"Si15": 0.68, "H141": -0.08, "Si148": 0.54, "mean of all atoms": 0.04}, "gap_eV": {"r²SCAN+rVV10": 2.48, "HSE06-D3(BJ)": 3.03}, "dipole_e_Å": -0.1}, {"state": "the path's start", "is": "a minimum", "energy_eV": -0.21, "lengths_Å": {"Si148–C144": 3.3, "Si148–H145": 2.45, "C144–H145": 1.1}}, {"state": "the saddle", "is": "a saddle", "energy_eV": 1.37, "lengths_Å": {"Si148–C144": 2.26, "Si148–H145": 1.49, "C144–H145": 1.66}, "angles_deg": {"H145–C144–Si148": 41, "C144–H145–Si148": 91}, "imaginary_wavenumber_per_cm": 1249, "stiff_vibrations_per_cm": [1351, 2213, 3043, 3146], "bonded_neighbours_Å": {"C144": "H147 1.09, H146 1.09, Si11 1.87, Si148 2.26", "H145": "Si148 1.49", "Si148": "H145 1.49, Cl150 2.05, Cl149 2.05, C144 2.26"}, "loewdin_charges_e": {"C144": -0.72, "H145": 0.08, "Si148": 0.71, "mean of all atoms": 0.04}, "gap_eV": {"r²SCAN+rVV10": 2.47, "HSE06-D3(BJ)": 3.02}, "dipole_e_Å": 0.01}, {"state": "the path's end", "is": "a minimum", "energy_eV": -1.93, "lengths_Å": {"Si148–C144": 1.84, "Si148–H145": 1.48, "C144–H145": 2.78}, "stiff_vibrations_per_cm": [1369, 2251, 3036, 3092], "bonded_neighbours_Å": {"C144": "H147 1.09, H146 1.09, Si148 1.84, Si11 1.89", "H145": "Si148 1.48", "Si148": "H145 1.48, C144 1.84, Cl150 2.05, Cl149 2.05"}, "loewdin_charges_e": {"C144": -0.87, "H145": -0.1, "Si148": 1.08, "mean of all atoms": 0.04}, "gap_eV": {"r²SCAN+rVV10": 2.5, "HSE06-D3(BJ)": 3.04}, "dipole_e_Å": -0.09}]}, "structures": {"about": "Positions in Å of the reacting groups and the atoms that hold them, with the vacuum along +z. The slab is periodic in its plane, so two bonded atoms may be printed a cell apart. The minima and saddles are r²SCAN+rVV10's.", "the path's start": "Si11 6.53 6.14 13.82; C144 5.90 6.03 15.60; H145 6.74 5.63 16.19; H146 5.64 7.01 16.01; H147 5.06 5.36 15.74; Si148 7.86 6.34 18.24; Cl149 8.10 8.31 17.58; Cl150 6.12 6.49 19.37", "the saddle": "Si11 6.52 6.14 13.82; C144 5.83 6.03 15.56; H145 7.06 5.07 16.13; H146 5.50 7.00 15.95; H147 5.06 5.28 15.71; Si148 7.15 5.86 17.39; Cl149 7.89 7.77 17.27; Cl150 5.58 5.81 18.70", "the path's end": "Si11 6.53 6.15 13.83; C144 5.79 6.09 15.57; H145 7.98 4.76 16.65; H146 5.23 7.00 15.78; H147 5.07 5.26 15.62; Si148 7.00 5.83 16.93; Cl149 8.04 7.57 17.26; Cl150 6.02 5.33 18.66"}, "run_times": ["relaxations with the learned potential PET-MAD and D3(BJ) (147 atoms): 44 s on 8 vCPUs (AMD EPYC).", "search for the step's paths with the learned potential PET-MAD and D3(BJ) (150 atoms): 4,153 s on 16 vCPUs (AMD EPYC).", "r²SCAN+rVV10 relaxation in our DFT code, with the learned potential PET-MAD choosing the steps, 4 runs (147 to 150 atoms): 86 to 119 s each on 16 vCPUs (AMD EPYC, Intel Xeon).", "r²SCAN+rVV10 single point in our DFT code, with a search for lower electronic states, 7 runs (147 to 150 atoms): 153 to 532 s each on 16 vCPUs (Intel Xeon).", "r²SCAN+rVV10 relaxation of a molecule in our DFT code, with the learned potential PET-MAD choosing the steps (3 atoms): 15 s on 8 vCPUs (AMD EPYC).", "r²SCAN+rVV10 single point of a molecule in our DFT code, with a search for lower electronic states (3 atoms): 24 s on 8 vCPUs (AMD EPYC).", "r²SCAN+rVV10 search for saddles and their ends in our DFT code, with the learned potential PET-MAD choosing the steps (150 atoms): 1,728 s on 16 vCPUs (Intel Xeon).", "rev-vdW-DF2 single point of a molecule in our DFT code, with a search for lower electronic states (3 atoms): 11 s on 8 vCPUs (AMD EPYC).", "RPBE single point of a molecule in our DFT code, with a search for lower electronic states (3 atoms): 6 s on 8 vCPUs (AMD EPYC).", "HSE06-D3(BJ) single point of a molecule in our DFT code, with a search for lower electronic states (3 atoms): 16 s on 8 vCPUs (AMD EPYC).", "ωB97M-V single point of a molecule in our DFT code, with a search for lower electronic states (3 atoms): 31 s on 8 vCPUs (AMD EPYC).", "rev-vdW-DF2 single point in our DFT code, with a search for lower electronic states (147 atoms): 295 s on 16 vCPUs (Intel Xeon).", "RPBE single point in our DFT code, with a search for lower electronic states (147 atoms): 53 s on 16 vCPUs (AMD EPYC).", "HSE06-D3(BJ) single point in our DFT code, with a search for lower electronic states (147 atoms): 23 s on one H100.", "ωB97M-V single point in our DFT code, with a search for lower electronic states (147 atoms): 71 s on one H100.", "rev-vdW-DF2 single points on 3 structures in our DFT code, with a search for lower electronic states (150 atoms): 248 s on 16 vCPUs (AMD EPYC).", "RPBE single points on 3 structures in our DFT code, with a search for lower electronic states (150 atoms): 372 s on 16 vCPUs (AMD EPYC 9755).", "HSE06-D3(BJ) single points on 3 structures in our DFT code, with a search for lower electronic states (150 atoms): 65 s on one H100.", "ωB97M-V single points on 3 structures in our DFT code, with a search for lower electronic states (150 atoms): 230 s on one H100.", "r²SCAN+rVV10 force constants by finite differences in our DFT code, 4 runs (147 to 150 atoms): 527 to 937 s each on 16 vCPUs (AMD EPYC, AMD EPYC 9755, Intel Xeon).", "r²SCAN+rVV10 force constants by finite differences in our DFT code (3 atoms): 42 s on 8 vCPUs (AMD EPYC)."]}